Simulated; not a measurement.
{"formula": "YAlO3", "space_group": "Pnma", "property": "the elastic constants, and the bulk, shear and Young's moduli", "method": {"name": "small strains, starting from the crystal as relaxed in LAK", "program": "VASP 6.6.1", "run_in": "LAK", "as_run": ["VASP strained the relaxed crystal, in LAK."], "in_general": "The cell is strained slightly along each independent direction, its atoms are relaxed, and the elastic constants are read from the stresses, in the ground state's own method and magnetic order. The moduli are Hill's means for a dense polycrystal at 0 K. They say how a perfect crystal gives at first, and nothing of when it yields or breaks. Our DFT code, VASP or ABINIT gives the forces and stresses, and our own scripts fit the constants to them. Outside our DFT code they also relax the atoms, and they correct VASP's stress for its cutoff."}, "notes": ["VASP strained the relaxed crystal, in LAK."], "structure": {"cell": {"a": 5.36, "b": 7.42, "c": 5.211}, "sites": [["Y", "4c", 0.0523, 0.25, 0.4885], ["Al", "4a", 0, 0, 0], ["O", "4c", 0.479, 0.25, 0.5824], ["O", "8d", 0.2066, 0.5433, 0.7063]], "relaxed_in": "LAK", "starting_structure": "a calculated one from the Materials Project"}, "values": {"bulk_modulus_in_GPa": 207, "shear_modulus_in_GPa": 125, "Young's_modulus_in_GPa": 312}, "notes_on_the_results": {"notes": ["Elastic constants in GPa (atoms relaxed under strains of about 1%, x along a and y in the plane of a and b): C₁₁ = 309, C₁₂ = 137, C₁₃ = 127, C₂₂ = 357, C₂₃ = 147, C₃₃ = 387, C₄₄ = 149, C₅₅ = 105, C₆₆ = 170.", "A polycrystal, by Hill's mean: bulk modulus 207 GPa, shear modulus 125 GPa, Young's modulus 312 GPa, Poisson's ratio 0.25."]}, "run_times": {"this_calculation": ["The learned potential PET-OMat, finite-difference Hessian to precondition DFT's relaxation, 7 runs (20 atoms): 11 to 12 s each on 4 vCPUs (AMD EPYC), summing to 83 s.", "VASP, LAK relaxation in a fixed cell for the elastic constants, 7 runs (20 atoms, 96 k-points): from 4.3 min to 7.3 min (both of those: 3 steps) on 16 vCPUs, summing to 38 min.", "Together these used 10 vCPU-hours."]}}